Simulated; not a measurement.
{"formula": "MnSb3(PO4)4", "space_group": "Pm", "property": "relaxed structure and formation energy", "method": {"name": "r²SCAN+U (U = 1.7 eV on Mn)", "program": "dft", "known_error": "On oxides and halides with a U in our tests, it missed measured formation enthalpies by 0.03 eV per atom and volumes by 1% on average. Its competing phases and elements may have used any of our builds. Put on one zero, their energies agreed within 0.13 meV per atom in nine of ten, but about one magnetic run in fifty ended in another state."}, "notes": ["The values with spin–orbit coupling rest on a further run, with no atom moved and the spins started along c. All the others leave it out.", "The hull is built from a list of measured and predicted phases of these elements, in the same method. Most of those were relaxed by a learned potential and then loosely by DFT, which in a few left the potential's cell as it was.", "The energies of the metals with a U, and of O₂, F₂ and Cl₂, each have a shift that is fitted to measured formation enthalpies.", "The states at the Fermi level are averaged over about 0.1 eV.", "A label such as Sb1 counts that element's sites, in the structure's order.", "The formation energy is relative to Mn's fitted energy, rhombohedral Sb, black P (measured enthalpies usually start from red P or else from white P, which lies higher) and O₂'s fitted energy.", "r²SCAN+U can choose the wrong magnetic order, or give one to a crystal that really has none."], "caution": "Some of these results are doubtful; see the notes after them.", "values": {"formation_energy_eV_per_atom": -2.103, "energy_above_hull_meV_per_atom": 86, "band_gap_eV": 0.0, "states_at_fermi_level_per_eV_per_atom": 0.15, "unenhanced_sommerfeld_coefficient_mJ_per_K2_per_mol_of_atoms": 0.35, "density_g_per_cm3": 4.16, "volume_Å3_per_atom": 13.31, "magnetic_order": "ferromagnetic", "kind_of_order_is_decided_in_this_method": false, "net_moment_μB_per_formula_unit": 4.31, "formation_energy_with_spin_orbit_eV_per_atom": -2.097, "band_gap_with_spin_orbit_eV": 0.0, "states_at_fermi_level_with_spin_orbit_per_eV_per_atom": 0.15, "dimensions_of_bonding": 3, "is_polar": true, "nearest_neighbours_Å": {"P–O": 1.51, "Mn–O": 1.91, "Sb–O": 1.96}, "neighbours": {"Mn": "6 O (4 at 1.91 to 2.13 and 2 at 2.41 Å)", "Sb1": "4 O (1 at 1.96, 1 at 2.06 and 2 at 2.19 Å) [SbO₄, all to one side, with angles of 78, 80, 98 and 147°]", "Sb2": "6 O (4 at 2.00 to 2.19 and 2 at 2.76 Å) [1 more O at 3.12 Å]", "Sb3": "6 O at 2.09 to 2.39 Å", "P1, P2, P3 and P4": "4 O at 1.51 to 1.56 Å", "O1, O3, O5, O6 and O8": "1 P at 1.52 to 1.56 Å and 1 Sb at 1.96 to 2.11 Å (P–O–Sb 127 to 135°)", "O2 and O4": "1 P at 1.52 to 1.53 Å and 1 Mn at 1.91 to 1.96 Å (P–O–Mn 130 to 144°)", "O7 and O12": "1 P at 1.51 to 1.54 Å and 1 Sb at 2.22 to 2.30 Å (P–O–Sb 128°)", "O9": "1 P at 1.56 Å and 2 Sb at 2.19 and 2.39 Å", "O10": "1 P at 1.54 Å, 1 Mn at 2.13 Å (P–O–Mn 134°) and 1 Sb at 2.76 Å", "O11": "1 P at 1.54 Å, 1 Sb at 2.19 Å and 1 Mn at 2.41 Å"}, "lowest_mixture_of_other_formulas": [{"formula": "SbPO4", "space_group": "P2_1/m", "share_of_atoms": 0.625, "formation_energy_eV_per_atom": -2.124, "structure_is_from": "the Materials Project"}, {"formula": "Mn2P2O7", "space_group": "C2/m", "share_of_atoms": 0.229, "formation_energy_eV_per_atom": -2.459}, {"formula": "SbO(PO4)", "space_group": "C2/c", "share_of_atoms": 0.146, "formation_energy_eV_per_atom": -2.045, "structure_is_from": "the Materials Project"}], "energy_above_that_mixture_meV_per_atom": 86}, "structure": {"cell": {"a": 4.99, "b": 6.553, "c": 9.837, "beta": 96.66}, "sites": [["Mn", "1a", 0.2093, 0, -0.0147], ["Sb", "1a", 0.2293, 0, 0.4391], ["Sb", "1b", 0.7554, 0.5, 0.1106], ["Sb", "1b", 0.83, 0.5, 0.5962], ["P", "1a", 0.7671, 0, 0.1753], ["P", "1a", 0.8493, 0, 0.6865], ["P", "1b", 0.192, 0.5, 0.8948], ["P", "1b", 0.2351, 0.5, 0.3786], ["O", "1a", 0.1235, 0, 0.6253], ["O", "1a", 0.4584, 0, 0.1541], ["O", "1a", 0.8482, 0, 0.3325], ["O", "1a", 0.9189, 0, 0.8411], ["O", "1b", 0.1789, 0.5, 0.7369], ["O", "1b", 0.1381, 0.5, 0.2265], ["O", "1b", 0.5407, 0.5, 0.3957], ["O", "1b", 0.893, 0.5, 0.9278], ["O", "2c", 0.1117, 0.3208, 0.4561], ["O", "2c", 0.3354, 0.306, 0.9538], ["O", "2c", 0.8924, 0.1823, 0.1075], ["O", "2c", 0.6833, 0.1876, 0.6346]], "relaxed_in": "r²SCAN+U (U = 1.7 eV on Mn)", "before_relaxation": {"source": "a calculated one from the Materials Project", "space_group": "Pm", "cell": {"a": 4.99, "b": 6.703, "c": 10.297, "beta": 91.31}, "sites": [["Mn", "1a", 0, 0, 0], ["Sb", "1a", 0.3855, 0, 0.4957], ["Sb", "1b", 0.4863, 0.5, 0.0658], ["Sb", "1b", 0.8695, 0.5, 0.5613], ["P", "1a", 0.5469, 0, 0.1753], ["P", "1a", 0.8298, 0, 0.689], ["P", "1b", 0.0459, 0.5, 0.8837], ["P", "1b", 0.2967, 0.5, 0.3701], ["O", "1a", 0.133, 0, 0.6682], ["O", "1a", 0.2433, 0, 0.1608], ["O", "1a", 0.6374, 0, 0.3203], ["O", "1a", 0.7693, 0, 0.8324], ["O", "1b", 0.1214, 0.5, 0.7403], ["O", "1b", 0.2002, 0.5, 0.2266], ["O", "1b", 0.6024, 0.5, 0.3782], ["O", "1b", 0.7376, 0.5, 0.8954], ["O", "2c", 0.1681, 0.3216, 0.4492], ["O", "2c", 0.1856, 0.3205, 0.9595], ["O", "2c", 0.6771, 0.1828, 0.1018], ["O", "2c", 0.6833, 0.1779, 0.612]]}}, "notes_on_the_results": {"notes": ["DFT reaches this structure both by itself and after a learned potential has taken the relaxation's first steps. No distortion of lower symmetry was looked for, except any that an order of spins or orbitals brings, so the crystal may be unstable against one.", "The crystal's relaxation moved far from the starting structure.", "Through its 6 O, Mn shares an edge with 1 P, and corners with 4 Sb and 4 P. Through its 4 O, Sb1 shares corners with 2 Sb (Sb–O–Sb 134°) and 4 P. Through its 6 O, Sb2 shares an edge with 1 P, and corners with 4 Mn and 4 P. Through its 6 O, Sb3 shares an edge with 1 P, and corners with 2 Sb (Sb–O–Sb 134°) and 4 P. Through its 4 O, each P shares edges with 0 to 1 Mn and 0 to 1 Sb, and corners with 0 to 2 Mn and 2 to 4 Sb.", "No other structure of this formula was found to lie lower.", "The magnetic order is undecided, since the lowest states are too close to rank with confidence.", "Occupations of the d shells' natural orbitals, out of 1 for each spin, with U = 1.7 eV on Mn: Mn, majority 1.00, 0.99 × 3, 0.62 and minority 0.17, 0.06 × 2, 0.05, 0.04.", "The electrons with a U may settle in several states, and this is the lowest that a search found in this cell.", "Its Fermi level lies about 0.3 eV below a gap of about 2.8 eV, with 1 hole between them for every 24 atoms. A functional without exact exchange, or a high symmetry, can spread out a carrier that the real crystal traps.", "The crystal comes out as a metal with its U, which suits insulators: a U favours moments, and an order of charges or orbitals that would open a gap can be missed."]}, "run_times": {"relaxation_and_ground_state": ["The learned potential PET-OMat, first guess at the structure, which DFT may not use (24 atoms): 14 s on 4 vCPUs (Intel Xeon).", "r²SCAN+U single point, 6 runs (24 atoms, spin-polarised): from 21 s (16 k-points, light settings) to 49 s (30 k-points) on 4 vCPUs (AMD EPYC), summing to 3.3 min.", "r²SCAN+U single point, 21 runs (spin-polarised): from 17 s (24 atoms, 96 k-points, light settings) to 1.8 min (48 atoms, 144 k-points) on 16 vCPUs, summing to 14 min.", "r²SCAN+U search for the lowest filling of the orbitals, 3 runs (24 atoms, spin-polarised, light settings): from 27 s (8 k-points) to 46 s (12 k-points) on 4 vCPUs (AMD EPYC), summing to 1.8 min.", "r²SCAN+U relaxation, 3 runs (24 atoms, spin-polarised): from 22 s (48 k-points, 2 steps) to 2.6 min (120 k-points, 18 steps) on 16 vCPUs (AMD EPYC), summing to 4.0 min.", "r²SCAN+U single point with band energies, 2 runs (24 atoms, 288 k-points, spin-polarised): 91 s (bands at 47 k-points) and 2.1 min (bands at 234 k-points) on 16 vCPUs (AMD EPYC).", "r²SCAN+U single point with density of states (24 atoms, 72 k-points, 576-point k-mesh for the density of states, spin-polarised): 53 s on 16 vCPUs (AMD EPYC).", "r²SCAN+U+SOC single point with density of states (24 atoms, 72 k-points, 576-point k-mesh for the density of states): 4.0 min on 16 vCPUs (AMD EPYC).", "Together these used 7.5 vCPU-hours."]}}